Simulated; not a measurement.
{"formula": "Ba2Sc2O5", "space_group": "Pbam", "property": "elastic stiffness", "method": {"name": "r²SCAN, from the stresses under strains of about 1% with the atoms relaxed, at 0 K", "program": "dft", "known_error": "In our tests of r²SCAN on semiconductors and insulators without moments, the bulk modulus was typically 6% from the measured one (167 crystals), and the shear modulus 4%, mostly too high (57)."}, "notes": ["The constants are the independent ones, in Voigt's notation, with x along a and y in the plane of a and b.", "The first three moduli are a polycrystal's, as Hill's means of Reuss's and Voigt's bounds, and they give the sound speeds and the Debye temperature. The hydrostatic bulk modulus is a single crystal's, in the limit of zero pressure. The minimum conductivity is Cahill's estimate of what vibrations alone would carry in the same solid fully disordered, at high temperature, and isn't the crystal's.", "An elastically stable crystal can still have unstable vibrations.", "The remaining notes are on the crystal's structure and ground state.", "The gap in r²SCAN is typically 20 to 30% too narrow, by our tests."], "structure": {"cell": {"a": 5.967, "b": 11.808, "c": 3.996}, "sites": [["Ba", "4g", 0.2344, 0.1264, 0], ["Sc", "4h", 0.2364, 0.8674, 0.5], ["O", "2b", 0, 0, 0.5], ["O", "4g", 0.1928, 0.4013, 0], ["O", "4h", 0.0202, 0.742, 0.5]], "relaxed_in": "r²SCAN", "starting_structure": "a calculated one from the Materials Project"}, "values": {"bulk_modulus_GPa": 108, "shear_modulus_GPa": 53.6, "young_modulus_GPa": 138, "poisson_ratio": 0.29, "elastically_stable": true, "elastic_constants_GPa": {"C11": 183, "C12": 51.5, "C13": 82.1, "C22": 169, "C23": 102, "C33": 156, "C44": 64.8, "C55": 63.8, "C66": 64.9}, "density_g_per_cm3": 5.24, "hydrostatic_bulk_modulus_GPa": 108, "bulk_modulus_bounds_GPa": [108, 109], "shear_modulus_bounds_GPa": [50.3, 56.9], "universal_anisotropy_index": 0.65, "bulk_over_shear_modulus": 2.02, "young_moduli_along_x_y_z_GPa": [139, 103, 79.1], "linear_compressibilities_along_x_y_z_per_TPa": [3.45, 3.45, 2.35], "longitudinal_sound_speed_km_per_s": 5.86, "transverse_sound_speed_km_per_s": 3.2, "mean_sound_speed_km_per_s": 3.57, "debye_temperature_K": 424, "minimum_lattice_thermal_conductivity_W_per_m_K": 1.1}, "ground_state": {"method": "r²SCAN", "program": "dft", "energy_above_hull_meV_per_atom": 18, "magnetic_order": "none"}, "run_times": {"this_property": ["r²SCAN relaxation in a fixed cell for the elastic constants, 7 runs (18 atoms, 64 k-points): from 9 s (2 steps) to 17 s (6 steps) on 16 vCPUs (AMD EPYC), summing to 96 s."]}}